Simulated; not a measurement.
{"material": "Li(110) on TiSi-ended Ti₅Si₃(10−11) (Mn₅Si₃ structure)", "family": "metal films on silicides and a germanide", "design": {"metal": "Li(110)", "substrate": "Ti5Si3(10-11):TiSi"}, "interface": "Li(110) on TiSi-ended Ti₅Si₃(10−11) (Mn₅Si₃ structure)", "metal_structure": "bcc", "model": "A clean film on a clean face, at 0 K. It is strained to a common cell with at least six of its atoms to a layer, and never to a smaller one or a multiple of that, even where the two lattices match, so it usually meets the face at many different sites. The work of adhesion is the work to part them, or twice the metal's surface energy if that is less. The contact angle follows from it by the Young–Dupré equation.", "method": "r²SCAN+rVV10 with PAW at 450 eV, in the DFT code. The learned potential PET-MAD searched for the face's reconstruction and the film's placing, and DFT relaxed the lowest that it found, with the ceramic's lower half held and the film's outer layers rigid. There is no dipole correction. Each material's crystal and surface energy, and an insulator's band edges, were calculated once beforehand, and aren't among this design's timed runs.", "check_against_measurements": {"summary": "No measurement of wetting was found for these crystals, so the values are unchecked. On insulating oxides and halides, the same method's changes were 0.73 J/m² off, against 0.84 for predicting none.", "properties": {}}, "warnings": ["This face's ending names its highest atoms, or an ionic crystal's highest cation, which needn't make up its whole outer plane."], "caution": "Some of these results are doubtful; see the notes after them.", "work_of_adhesion_J_per_m2": 1.1, "work_to_part_J_per_m2": 2.03, "work_to_part_before_sides_relax_J_per_m2": 2.46, "work_to_part_by_PET_MAD_J_per_m2": 1.82, "given_back_as_sides_relax_J_per_m2": {"film": 0.34, "ceramic": 0.09}, "contact_angle_degrees": 0, "metal_surface_energy_J_per_m2": 0.55, "ceramic_surface_energy_mean_of_both_faces_J_per_m2": 2.6, "first_layer_above_highest_ceramic_atom_angstrom": 1.23, "first_layer_to_nearest_ceramic_atom": {"Li–Ti": {"least_angstrom": 2.75, "mean_angstrom": 2.92, "film_atoms": 7, "film_atoms_near_the_least": 7, "near_means_within_angstrom": 0.35}, "Li–Si": {"least_angstrom": 2.5, "mean_angstrom": 2.86, "film_atoms": 7, "film_atoms_near_the_least": 6, "near_means_within_angstrom": 0.35}}, "in_the_top_angstrom_of_a_cell_of_the_bare_face": "3 Ti and 3 Si", "area_angstrom2": 61.0, "film_principal_strains": [0.0594, -0.0357], "angle_as_laid_between_film_shortest_in_plane_bond_and_face_shortest_repeat_degrees": 23.8, "k_mesh": [4, 3, 1], "crystals": ["Ti₅Si₃ is indexed in P63/mcm, with a = 7.432 Å, c = 5.100 Å, as DFT relaxed it. It started from the Crystallography Open Database's entry 1541130, which PET-MAD relaxed first."], "structure_relaxed_by_PET_MAD": {"cell_angstrom": [[3.064, 6.771, 0.0], [-9.014, 0.0, 0.0], [0.0, 0.0, 31.041]], "elements": ["Ti", "Ti", "Si", "Ti", "Ti", "Si", "Ti", "Si", "Ti", "Ti", "Si", "Ti", "Ti", "Si", "Ti", "Si", "Ti", "Ti", "Si", "Ti", "Ti", "Si", "Ti", "Si", "Ti", "Ti", "Si", "Ti", "Ti", "Si", "Ti", "Si", "Ti", "Ti", "Si", "Ti", "Ti", "Si", "Ti", "Si", "Ti", "Ti", "Si", "Ti", "Ti", "Si", "Ti", "Si", "Li", "Li", "Li", "Li", "Li", "Li", "Li", "Li", "Li", "Li", "Li", "Li", "Li", "Li", "Li", "Li", "Li", "Li", "Li", "Li", "Li", "Li", "Li", "Li", "Li", "Li", "Li", "Li"], "positions_angstrom": [[-3.651, 2.605, 5.5], [1.181, 2.77, 5.7], [-3.85, 0.12, 5.846], [-1.268, 0.476, 5.846], [-5.739, 4.661, 6.399], [-7.718, 0.254, 6.165], [-2.682, 5.23, 6.44], [-1.295, 3.04, 6.533], [-5.732, 1.572, 7.215], [0.328, 4.964, 7.283], [-4.104, 3.46, 7.873], [-2.686, 1.252, 7.895], [0.307, 1.906, 8.243], [2.285, 6.273, 8.226], [-4.134, 5.951, 8.548], [-1.558, 6.375, 8.6], [-6.443, 3.924, 9.23], [-1.888, 3.914, 9.218], [-6.73, 1.439, 9.786], [-4.148, 1.856, 9.914], [0.384, 5.937, 10.229], [-1.565, 1.589, 10.231], [-5.594, 6.61, 10.554], [-4.212, 4.385, 10.652], [0.375, 2.906, 11.242], [-2.563, 6.249, 11.228], [2.02, 4.782, 11.808], [-5.613, 2.539, 11.893], [-2.577, 3.221, 12.245], [-3.689, 0.796, 12.268], [-1.104, 0.521, 12.587], [-7.527, 0.928, 12.652], [-0.314, 5.244, 13.292], [-4.783, 5.218, 13.233], [-0.638, 2.779, 13.86], [-7.09, 3.215, 13.887], [-5.591, 0.449, 14.262], [-4.49, 2.873, 14.255], [-2.566, 1.166, 14.626], [1.901, 5.696, 14.655], [-2.547, 4.227, 15.181], [-8.518, 0.801, 15.2], [-0.876, 6.097, 15.889], [0.501, 3.867, 16.016], [-5.388, 4.542, 16.069], [-6.532, 2.164, 16.159], [-4.025, 1.928, 16.706], [-1.477, 2.374, 16.743], [1.38, 6.618, 17.176], [-0.099, 10.813, 18.263], [-3.166, 9.763, 18.496], [-5.349, 8.316, 18.018], [-3.185, 6.598, 17.192], [-2.53, 12.403, 18.79], [2.551, 11.69, 18.363], [1.322, 6.03, 20.703], [1.34, 8.787, 19.634], [-1.458, 7.654, 19.908], [-4.293, 7.121, 20.712], [1.177, 11.656, 20.911], [-1.688, 10.502, 20.793], [-4.98, 9.97, 20.677], [-0.194, 6.886, 23.085], [-0.168, 9.788, 23.085], [-3.181, 8.82, 23.085], [-6.194, 7.853, 23.085], [-3.207, 5.918, 23.085], [-3.156, 11.722, 23.085], [2.845, 10.755, 23.085], [1.3, 5.918, 25.541], [1.326, 8.82, 25.541], [-1.687, 7.853, 25.541], [-4.7, 6.886, 25.541], [1.351, 11.722, 25.541], [-1.662, 10.755, 25.541], [-4.675, 9.788, 25.541]]}, "structure_relaxed_by_DFT": {"cell_angstrom": [[3.064, 6.771, 0.0], [-9.014, 0.0, 0.0], [0.0, 0.0, 31.041]], "elements": ["Ti", "Ti", "Si", "Ti", "Ti", "Si", "Ti", "Si", "Ti", "Ti", "Si", "Ti", "Ti", "Si", "Ti", "Si", "Ti", "Ti", "Si", "Ti", "Ti", "Si", "Ti", "Si", "Ti", "Ti", "Si", "Ti", "Ti", "Si", "Ti", "Si", "Ti", "Ti", "Si", "Ti", "Ti", "Si", "Ti", "Si", "Ti", "Ti", "Si", "Ti", "Ti", "Si", "Ti", "Si", "Li", "Li", "Li", "Li", "Li", "Li", "Li", "Li", "Li", "Li", "Li", "Li", "Li", "Li", "Li", "Li", "Li", "Li", "Li", "Li", "Li", "Li", "Li", "Li", "Li", "Li", "Li", "Li"], "positions_angstrom": [[-3.651, 2.605, 5.5], [1.181, 2.77, 5.7], [-3.85, 0.12, 5.846], [-1.268, 0.476, 5.846], [-5.739, 4.661, 6.399], [-7.718, 0.254, 6.165], [-2.682, 5.23, 6.44], [-1.295, 3.04, 6.533], [-5.732, 1.572, 7.215], [0.328, 4.964, 7.283], [-4.104, 3.46, 7.873], [-2.686, 1.252, 7.895], [0.307, 1.906, 8.243], [2.285, 6.273, 8.226], [-4.134, 5.951, 8.548], [-1.558, 6.375, 8.6], [-6.443, 3.924, 9.23], [-1.888, 3.914, 9.218], [-6.73, 1.439, 9.786], [-4.148, 1.856, 9.914], [0.384, 5.937, 10.229], [-1.565, 1.589, 10.231], [-5.594, 6.61, 10.554], [-4.212, 4.385, 10.652], [0.394, 2.894, 11.231], [-2.561, 6.249, 11.214], [2.022, 4.78, 11.817], [-5.606, 2.536, 11.88], [-2.565, 3.212, 12.225], [-3.685, 0.788, 12.265], [-1.095, 0.517, 12.575], [-7.51, 0.915, 12.644], [-0.292, 5.239, 13.267], [-4.767, 5.207, 13.214], [-0.607, 2.775, 13.819], [-7.051, 3.19, 13.881], [-5.571, 0.444, 14.242], [-4.447, 2.854, 14.208], [-2.53, 1.159, 14.611], [1.92, 5.682, 14.643], [-2.504, 4.188, 15.159], [-8.496, 0.799, 15.18], [-0.853, 6.081, 15.85], [0.514, 3.84, 15.96], [-5.335, 4.486, 16.016], [-6.516, 2.133, 16.169], [-4.002, 1.91, 16.646], [-1.458, 2.366, 16.768], [1.384, 6.599, 17.129], [-0.14, 10.754, 18.265], [-3.107, 9.758, 18.498], [-5.314, 8.367, 17.99], [-3.175, 6.562, 17.147], [-2.521, 12.425, 18.679], [2.454, 11.682, 18.268], [1.333, 5.995, 20.639], [1.387, 8.775, 19.621], [-1.462, 7.718, 20.044], [-4.337, 7.052, 20.693], [1.223, 11.65, 20.898], [-1.685, 10.637, 20.824], [-4.948, 9.95, 20.671], [-0.2, 6.888, 23.07], [-0.175, 9.79, 23.07], [-3.188, 8.822, 23.07], [-6.201, 7.855, 23.07], [-3.213, 5.921, 23.07], [-3.162, 11.724, 23.07], [2.838, 10.757, 23.07], [1.294, 5.921, 25.527], [1.319, 8.822, 25.527], [-1.694, 7.855, 25.527], [-4.707, 6.888, 25.527], [1.344, 11.724, 25.527], [-1.669, 10.757, 25.527], [-4.682, 9.79, 25.527]]}, "work_of_adhesion_is_capped": "The calculated work to part is larger than the metal's own work of cohesion, so the work of adhesion is the latter. The work to part is the interface's, and a margin of under about 0.1 J/m² doesn't settle which would break first.", "notes_on_the_results": {"warnings": ["The first layer's atoms have moved sideways against one another by 0.7 Å in rms, so that layer has turned or rearranged under the rest of the film, and the results are for that structure. In PET-MAD this placing takes 1.82 J/m² to part, against a median of 1.80 for all 16.", "The ceramic's top, from which the height is taken, is at its highest Si, and 0.20 Å above the bare face's. Of the atoms in its outer 1 Å, 1 of 3 Si has risen by 0.36 Å. The rest have kept their heights within 0.1 Å."]}, "run_times": ["search of a film's placings with PET-MAD (76 atoms): 81 s on 16 vCPUs (Intel Xeon).", "r²SCAN+rVV10 relaxation of a slab, 5 runs (28 to 76 atoms): 13 to 257 s each on 16 vCPUs (AMD EPYC, Intel Xeon)."]}